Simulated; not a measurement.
{"material": "amorphous SiO₂/largely crystalline HfO₂ with an oxide layer of 75% Be and 25% Th", "family": "dipole layers between amorphous silica and largely crystalline hafnia", "design": {"dopant": "Be", "codopant": "Th", "share": 25}, "added_cations_1e14_per_cm2": {"Be": 5.44, "Th": 1.81}, "method": "Learned potentials made this structure. NEP89 quenched the two films, and PET-MAD relaxed them, and then, with every mass set to 25 u, melted the middle of the stack at 5000 K, held it at 3200 K for 4.5 ps, cooled it to 1400 K in 9 ps and then to 100 K, and relaxed it. r²SCAN at 500 eV (PAW, Γ point, dipole correction) then relaxed it for up to 12 steps, towards 0.12 eV/Å. Atoms tagged 0 stayed where the potentials put them, and those tagged 2 moved as one body. The undoped stacks' and crystalline oxides' values were calculated beforehand in the DFT code, with the same PAW files. A threshold shift is the vacuum step of a blank, which is the same stack with a layer of HfO₂, less this stack's.", "check_against_measurements": "This method missed its check: for six elements, differences between mean shifts were 0.32 V off, where 0.25 was allowed and predicting no change gives 0.44. That supports a large change's direction, and not its size. The other quantities are unchecked. No measured shift was compared for Be. No measured shift was compared for Th.", "limits": "There is no silicon channel, gate metal or fixed charge, and the layer was put at the interface by hand. The potentials have no explicit long-range electrostatics. PET-MAD's energies favour large dipoles more than r²SCAN's do, so it probably exaggerates differences between layers. The slab's free faces can set its gap. The melt's height is fixed by an assumed volume for each oxide, which the added thickness mostly repeats.", "note": "This is one small glass. Its step scatters from glass to glass by 0.6 to 1.2 V, depending on the layer, so only the mean of many is a prediction. A state's shares are as the DFT code divides it among the atoms, and another division would give other shares.", "zero_of_the_shifts": "The blank only adds HfO₂ to HfO₂, which should shift nothing, yet its vacuum step lies 0.26 ± 0.05 V from that of the stack with no layer, for an unknown cause. So the zero of these shifts is unsure by about that much, and those from the blank were mostly more negative than the measured ones. This layer's mean shift is negative from the blank and positive from the stack with no layer, so the calculation doesn't show which way it moves a threshold.", "threshold_shift_of_all_cells_V": {"mean": -0.109, "standard_error": 0.065, "cells": 127, "mean_from_the_stack_with_no_layer": 0.157}, "r2SCAN": {"vacuum_step_hafnia_less_silica_eV": -0.879, "slab_gap_eV": 4.254, "highest_filled_state_shares": {"O": 0.96, "Si": 0.0, "Hf": 0.04, "Be": 0.0, "Th": 0.0}, "lowest_empty_state_shares": {"O": 0.27, "Si": 0.01, "Hf": 0.12, "Be": 0.01, "Th": 0.58}, "threshold_shift_V": -0.397, "largest_force_left_eV_per_angstrom": 0.071, "dopants": {"Be": {"effective_coordination_number": 3.11, "oxygen_bond_angstrom": 1.559, "share_of_its_oxygens_on_Si": 0.42, "share_of_its_oxygens_on_Hf": 0.74}, "Th": {"effective_coordination_number": 5.22, "oxygen_bond_angstrom": 2.324, "share_of_its_oxygens_on_Si": 0.36, "share_of_its_oxygens_on_Hf": 0.82}}, "Si_O_Si_bridges": 43, "oxygens_on_one_Si": 11, "O_O_bonds": 0}, "structure_from_the_learned_potentials": {"cell_angstrom": [10.5, 10.5, 28.0], "elements": "O O O O O O Si O Si Si Si O O O O O Si Si Si O O O O O O Si Si Si O O O Si O O O O Si O O O O Si O O O O Si Si O O Si Si O O Si O O O O O Si Si Si Si O O O Si O O O Si O O Hf O O Hf Hf Hf O O O Hf O O O O Hf O O O Hf O O Hf O O O O Hf O Hf O O Hf O O O O O O Hf Hf Hf O Hf Hf O O O Hf Hf O Hf O O O Hf O Hf O O O O O O O O Hf Hf O O Hf Be O Be Th O O Be Th O O O O Be O Be O Be O", "tags": "010001100100101110101101100111011110100001101111011100001100000110101010222211121121122122122121222111221222211122111111122211121211212121222211111111111111111111", "positions_angstrom": [[2.609, 7.785, 8.245], [4.273, 4.626, 11.636], [5.663, 5.964, 8.462], [4.306, 8.141, 6.296], [8.296, 1.01, 6.133], [8.356, 8.494, 11.513], [8.522, 1.398, 13.436], [8.242, 5.737, 7.456], [5.286, 4.387, 8.395], [8.868, 3.866, 11.472], [10.488, 8.053, 6.41], [6.395, 3.799, 7.386], [2.956, 2.364, 11.502], [2.153, 3.563, 5.676], [5.425, 3.545, 9.754], [1.335, 9.859, 9.296], [2.771, 3.953, 11.456], [8.825, 5.439, 5.97], [1.285, 8.252, 9.062], [3.838, 4.085, 7.733], [4.668, 0.817, 10.232], [3.077, 7.462, 12.262], [0.274, 1.742, 5.966], [7.263, 4.152, 11.363], [4.912, 6.815, 13.867], [6.728, 1.001, 6.463], [0.624, 3.317, 6.21], [6.343, 6.089, 13.945], [7.632, 6.768, 9.834], [9.652, 0.129, 10.674], [6.477, 1.127, 8.091], [5.76, 0.214, 9.226], [1.868, 4.524, 12.704], [7.028, 10.184, 10.089], [5.471, 2.325, 12.171], [6.797, 8.0, 7.48], [0.599, 3.429, 9.373], [1.538, 8.068, 5.892], [9.853, 0.628, 8.161], [2.889, 5.972, 6.221], [6.051, 10.086, 6.039], [1.582, 7.936, 12.135], [0.96, 1.89, 9.712], [4.785, 4.361, 5.316], [3.77, 0.237, 12.73], [1.749, 4.314, 10.193], [4.214, 1.338, 11.688], [0.206, 0.487, 9.497], [9.567, 6.902, 5.672], [9.609, 3.678, 10.019], [8.222, 10.053, 11.158], [7.194, 7.373, 11.293], [9.976, 4.324, 5.641], [4.895, 9.647, 8.361], [7.15, 6.618, 8.274], [6.222, 2.207, 5.479], [0.69, 6.787, 12.946], [1.096, 7.68, 10.571], [7.487, 4.775, 5.207], [0.604, 3.731, 7.765], [3.409, 4.463, 6.199], [5.507, 8.925, 7.042], [6.265, 3.812, 5.765], [5.678, 3.737, 11.352], [7.272, 6.502, 15.222], [0.049, 7.833, 8.062], [1.326, 9.344, 12.89], [2.859, 7.511, 6.661], [7.466, 6.527, 12.743], [9.984, 9.557, 6.061], [9.1, 2.558, 12.418], [9.77, 0.587, 6.554], [8.928, 3.701, 20.779], [1.936, 8.952, 20.786], [7.179, 10.366, 21.264], [3.679, 1.306, 22.793], [2.421, 5.887, 17.012], [2.919, 1.702, 15.882], [8.747, 3.451, 18.749], [5.43, 2.453, 22.367], [1.59, 3.251, 15.812], [3.781, 5.032, 19.141], [3.684, 8.997, 22.744], [0.162, 9.664, 15.267], [3.764, 10.336, 19.145], [1.932, 6.23, 20.976], [7.182, 6.556, 22.788], [9.506, 10.043, 16.962], [7.18, 5.115, 21.263], [1.931, 3.702, 20.782], [4.223, 2.243, 18.552], [5.434, 3.699, 20.78], [3.68, 10.365, 21.267], [3.345, 7.73, 18.668], [8.93, 8.95, 20.782], [7.275, 6.083, 17.247], [0.182, 6.556, 22.79], [5.429, 0.978, 20.978], [7.181, 1.307, 22.789], [2.009, 0.404, 14.745], [0.338, 6.162, 17.568], [10.432, 4.878, 19.015], [8.93, 2.453, 22.364], [3.682, 3.748, 22.738], [3.838, 3.308, 14.788], [1.933, 7.701, 22.368], [1.931, 0.98, 20.978], [0.18, 1.308, 22.791], [3.683, 6.554, 22.789], [2.125, 0.85, 17.555], [8.766, 4.524, 14.37], [5.254, 6.467, 17.644], [0.181, 10.367, 21.267], [3.681, 5.115, 21.262], [8.971, 8.744, 18.582], [7.55, 2.047, 14.568], [5.343, 3.934, 18.641], [5.842, 3.03, 15.09], [7.168, 4.896, 19.099], [0.122, 10.29, 19.132], [9.812, 2.122, 17.694], [5.432, 7.702, 22.364], [1.931, 2.453, 22.366], [0.18, 8.998, 22.742], [5.345, 8.259, 18.722], [9.086, 7.15, 17.194], [5.483, 9.486, 17.262], [8.931, 0.977, 20.976], [1.905, 9.138, 18.444], [5.429, 8.95, 20.779], [9.343, 6.379, 13.983], [5.992, 4.204, 16.664], [5.432, 6.227, 20.974], [6.968, 2.372, 18.457], [7.178, 8.999, 22.739], [9.578, 8.258, 14.58], [7.181, 3.75, 22.74], [1.418, 8.742, 16.547], [0.178, 3.749, 22.737], [0.181, 5.117, 21.264], [8.932, 7.702, 22.367], [8.932, 6.229, 20.976], [7.211, 10.185, 19.122], [5.721, 0.767, 18.117], [3.597, 6.237, 18.103], [9.792, 0.931, 14.358], [3.096, 1.21, 18.695], [2.618, 5.244, 14.932], [6.053, 4.518, 13.762], [5.002, 1.449, 16.196], [10.117, 0.643, 17.928], [9.84, 3.178, 15.528], [5.657, 7.727, 11.413], [0.377, 7.756, 18.814], [8.759, 4.538, 17.059], [0.347, 5.632, 15.413], [2.437, 10.337, 13.345], [9.695, 5.143, 12.068], [0.684, 5.412, 12.204], [7.808, 0.283, 12.543], [4.558, 7.417, 12.441], [7.268, 7.58, 18.721]]}, "structure_after_r2SCAN": {"cell_angstrom": [10.5, 10.5, 28.0], "elements": "O O O O O O Si O Si Si Si O O O O O Si Si Si O O O O O O Si Si Si O O O Si O O O O Si O O O O Si O O O O Si Si O O Si Si O O Si O O O O O Si Si Si Si O O O Si O O O Si O O Hf O O Hf Hf Hf O O O Hf O O O O Hf O O O Hf O O Hf O O O O Hf O Hf O O Hf O O O O O O Hf Hf Hf O Hf Hf O O O Hf Hf O Hf O O O Hf O Hf O O O O O O O O Hf Hf O O Hf Be O Be Th O O Be Th O O O O Be O Be O Be O", "tags": "010001100100101110101101100111011110100001101111011100001100000110101010222211121121122122122121222111221222211122111111122211121211212121222211111111111111111111", "positions_angstrom": [[2.609, 7.785, 8.245], [4.195, 4.726, 11.684], [5.663, 5.964, 8.462], [4.306, 8.141, 6.296], [8.296, 1.01, 6.133], [8.486, 8.566, 11.439], [8.589, 1.493, 13.233], [8.242, 5.737, 7.456], [5.286, 4.387, 8.395], [8.92, 3.983, 11.343], [10.488, 8.053, 6.41], [6.395, 3.799, 7.386], [3.033, 2.376, 11.442], [2.153, 3.563, 5.676], [5.365, 3.698, 9.85], [1.4, 9.912, 9.181], [2.783, 3.955, 11.403], [8.825, 5.439, 5.97], [1.294, 8.303, 9.02], [3.838, 4.085, 7.733], [4.834, 0.864, 10.258], [3.183, 7.606, 12.144], [0.274, 1.742, 5.966], [7.341, 4.204, 11.172], [4.996, 6.87, 13.696], [6.728, 1.001, 6.463], [0.624, 3.317, 6.21], [6.433, 6.161, 13.686], [7.709, 6.831, 9.771], [9.768, 0.181, 10.656], [6.477, 1.127, 8.091], [5.816, 0.184, 9.212], [1.783, 4.453, 12.615], [7.147, 10.108, 9.94], [5.515, 2.446, 12.23], [6.797, 8.0, 7.48], [0.648, 3.454, 9.347], [1.538, 8.068, 5.892], [9.853, 0.628, 8.161], [2.889, 5.972, 6.221], [6.051, 10.086, 6.039], [1.676, 8.032, 12.065], [1.038, 1.923, 9.674], [4.785, 4.361, 5.316], [3.906, 0.271, 12.682], [1.796, 4.354, 10.13], [4.333, 1.413, 11.677], [0.279, 0.533, 9.449], [9.567, 6.902, 5.672], [9.655, 3.722, 9.912], [8.312, 10.107, 11.046], [7.279, 7.51, 11.174], [9.976, 4.324, 5.641], [4.895, 9.647, 8.361], [7.15, 6.618, 8.274], [6.222, 2.207, 5.479], [0.871, 6.818, 12.841], [1.113, 7.796, 10.541], [7.487, 4.775, 5.207], [0.604, 3.731, 7.765], [3.409, 4.463, 6.199], [5.507, 8.925, 7.042], [6.265, 3.812, 5.765], [5.725, 3.943, 11.492], [7.356, 6.562, 14.949], [0.049, 7.833, 8.062], [1.441, 9.42, 12.885], [2.859, 7.511, 6.661], [7.542, 6.598, 12.532], [9.984, 9.557, 6.061], [9.207, 2.675, 12.276], [9.77, 0.587, 6.554], [9.049, 3.877, 20.403], [2.056, 9.128, 20.41], [7.3, 10.542, 20.888], [3.8, 1.482, 22.417], [2.555, 6.109, 16.685], [3.012, 1.95, 15.702], [8.826, 3.536, 18.402], [5.551, 2.629, 21.991], [1.72, 3.491, 15.656], [3.89, 5.218, 18.779], [3.805, 9.173, 22.368], [0.276, 9.772, 14.928], [3.915, 10.571, 18.778], [2.052, 6.406, 20.6], [7.302, 6.733, 22.413], [9.642, 10.158, 16.63], [7.301, 5.292, 20.887], [2.052, 3.878, 20.406], [4.22, 2.46, 18.038], [5.554, 3.875, 20.404], [3.801, 10.541, 20.892], [3.514, 7.926, 18.329], [9.051, 9.126, 20.407], [7.436, 6.2, 16.959], [0.303, 6.732, 22.415], [5.55, 1.155, 20.603], [7.302, 1.483, 22.413], [2.061, 0.711, 14.543], [0.493, 6.278, 17.252], [10.546, 5.005, 18.668], [9.05, 2.63, 21.988], [3.803, 3.924, 22.362], [3.918, 3.499, 14.515], [2.054, 7.877, 21.993], [2.052, 1.156, 20.602], [0.301, 1.484, 22.415], [3.803, 6.731, 22.413], [2.142, 0.98, 17.305], [8.799, 4.622, 14.116], [5.405, 6.6, 17.312], [0.301, 10.543, 20.891], [3.802, 5.292, 20.887], [9.133, 8.877, 18.224], [7.652, 2.144, 14.378], [5.43, 4.11, 18.255], [5.912, 3.097, 14.747], [7.277, 5.029, 18.744], [0.23, 10.421, 18.788], [9.907, 2.23, 17.346], [5.552, 7.878, 21.989], [2.052, 2.629, 21.991], [0.301, 9.174, 22.366], [5.527, 8.415, 18.369], [9.238, 7.254, 16.846], [5.589, 9.629, 16.889], [9.051, 1.153, 20.6], [2.048, 9.3, 18.085], [5.55, 9.126, 20.404], [9.439, 6.478, 13.806], [6.082, 4.323, 16.27], [5.552, 6.404, 20.598], [7.017, 2.515, 18.131], [7.299, 9.175, 22.363], [9.634, 8.39, 14.275], [7.302, 3.926, 22.365], [1.581, 8.893, 16.186], [0.298, 3.925, 22.362], [0.301, 5.293, 20.888], [9.052, 7.878, 21.992], [9.052, 6.405, 20.601], [7.271, 10.321, 18.75], [5.777, 0.904, 17.752], [3.742, 6.44, 17.758], [9.879, 1.003, 14.086], [3.143, 1.408, 18.393], [2.756, 5.448, 14.606], [6.115, 4.604, 13.278], [5.104, 1.564, 15.812], [10.29, 0.768, 17.564], [10.004, 3.307, 15.21], [5.751, 7.911, 11.3], [0.53, 7.906, 18.449], [8.85, 4.618, 16.735], [0.424, 5.736, 15.154], [2.553, 10.476, 13.276], [9.756, 5.294, 11.871], [0.744, 5.467, 12.051], [7.806, 0.419, 12.348], [4.658, 7.583, 12.315], [7.434, 7.719, 18.388]]}, "run_times": ["melt and quench of 2 cells with the learned potential PET-MAD, 64 runs (162 atoms): 2,350 to 7,315 s each on 4 vCPUs (AMD EPYC, Intel Xeon).", "r²SCAN relaxation, 128 runs (162 atoms): 141 to 1,270 s each on 16 vCPUs (AMD EPYC, Intel Xeon).", "HSE06 single point, 4 runs (162 atoms): 645 to 1,052 s each on 16 vCPUs (AMD EPYC, Intel Xeon)."]}